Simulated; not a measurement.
{"formula": "Sr2MgSi2O7", "space_group": "P-42_1m", "property": "the gap in a hybrid that is tuned to an exact condition in this crystal", "method": {"name": "an optimally tuned hybrid, starting from the crystal as relaxed in r²SCAN", "program": "Our DFT code; Quantum ESPRESSO 7.5 and the patched development version 8.0dev_s227 for the tuning; Wannier90 4.0.3", "run_in": "an optimally tuned hybrid with spin–orbit coupling", "in_general": "It is a PBE-based variant of Wing et al.'s hybrid (arXiv:2012.03278). Exact exchange has a share 1/ε∞ at long range. At short range it is tuned until removing an electron from a valence Wannier function costs its level's depth. Elements beyond Ni bring spin–orbit coupling. On 16 simple solids' measured cells, ours missed measured gaps by 0.13 eV on average, 0.4 at worst, allowing for omitted zero-point motion. Quantum ESPRESSO gives the energies, Wannier90 the function, pydefect the images' term and our DFT code the bands. Our own scripts find the share and the function's level and spread, and take spin–orbit coupling and off-mesh edges from a simpler hybrid.", "caveats": ["With r²SCAN's permittivity in place of a hybrid's, this version's gaps lay 0.1 eV under the published method's on average in 16 solids, and 0.3 eV under at most."]}, "notes": ["The crystal as relaxed in r²SCAN was calculated, with no atom moved, in a hybrid based on PBE whose share of exact exchange changes smoothly with the distance between electrons, from one value to another, and is half-way at 1.3 Å. That distance, set by a range parameter of 0.2 per bohr, is held fixed. Quantum ESPRESSO and Wannier90 tuned the share, and our DFT code gave the bands.", "The share at short range was tuned on a Wannier function of the topmost isolated valence bands (20 per formula unit), the one whose mean level was highest in a first trial. Its centre is at O, and its spread is 1.00 Å².", "This is the gap of a rigid lattice. Zero-point motion narrows MgO's by 0.5 eV and LiF's by 1.2 (Miglio et al., arXiv:2011.12765; Engel et al., arXiv:2205.04265)."], "values": {"band_gap_by_the_optimally_tuned_hybrid_in_eV": 8.17, "excess_of_the_least_direct_gap_over_the_band_gap_by_the_optimally_tuned_hybrid_in_eV": 0.31, "tuned_share_of_exact_exchange_at_short_range_in_%": 35.8, "spread_of_the_Wannier_function_that_it's_tuned_on_in_Å²": 1.0}, "structure": {"cell": {"a": 8.013, "c": 5.163}, "sites": [["Sr", "4e", 0.1653, 0.6653, 0.492], ["Mg", "2a", 0, 0, 0], ["Si", "4e", 0.3613, 0.8613, 0.0561], ["O", "2c", 0, 0.5, 0.8369], ["O", "4e", 0.3601, 0.8601, 0.7454], ["O", "8f", 0.0794, 0.1899, 0.8019]], "relaxed_in": "r²SCAN", "starting_structure": "a measured one from the Crystallography Open Database"}, "notes_on_the_results": {"notes": ["At long range the share is 36.9%, the inverse of the electronic permittivity, which by perturbation theory in r²SCAN is 2.71, the mean of the principal values 2.70, 2.70 and 2.74.", "In exact theory, taking an electron out of the highest filled level costs just that level's depth. A solid's bands are too spread out to show whether a hybrid obeys this, so it is asked of the function. In a cell of 48 atoms, with 0.88 eV added for the hole's periodic images, taking the electron out cost 0.03 eV more than the depth at a share of 35%, and 0.14 eV less than the depth at a share of 39%. A straight line through those gives the tuned share, 35.8%. An error of a tenth in the images' term would move that by 2.0 points.", "Band gap in the tuned hybrid, with spin–orbit coupling: 8.17 eV, indirect, from Z to Γ. The least direct gap is 8.47 eV, at Γ. Without the coupling the band gap is the same. The change that the coupling makes was found on a coarser k-mesh."]}, "run_times": {"this_calculation": ["Our DFT code, r²SCAN DFPT permittivity and Born charges with their ground state (24 atoms, 24 k-points, further k-points of its own for the field's response): 16 s on 16 vCPUs (AMD EPYC).", "pydefect, image-charge correction: 2 s on 4 vCPUs (AMD EPYC).", "Our DFT code, PBE-based global hybrid single point (24 atoms, 16 k-points): 64 s on 16 vCPUs (Intel Xeon).", "Our DFT code, range-separated hybrid single point, 2 runs (24 atoms): 57 s (12 k-points) and 73 s (16 k-points) on 16 vCPUs (Intel Xeon).", "Our DFT code, r²SCAN+SOC single point with band energies (24 atoms, 16 k-points, with a search for the band edges over many further k-points): 18 s on 16 vCPUs (AMD EPYC).", "Our DFT code, PBE-based global hybrid single point with band energies (24 atoms, 12 k-points, bands at 3 k-points): 1.7 min on 16 vCPUs (Intel Xeon).", "Our DFT code, PBE-based global hybrid+SOC single point with band energies (24 atoms, 12 k-points, bands at 1 k-point): 2.0 min on 32 vCPUs (AMD EPYC)."]}}